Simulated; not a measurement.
{"formula": "RbCuO2", "space_group": "Cmcm", "property": "effective masses", "method": {"name": "r²SCAN without spin–orbit coupling or phonons, as the bare bands' conductivity masses, averaged over each edge's carriers at 300 K", "program": "The DFT code and BoltzTraP2 26.3.1"}, "notes": ["A carrier's mass is the harmonic mean over directions.", "The distance to the next band is the least at one k-point, among the states within 0.1 eV of the edge.", "Coordinates of k are in the reciprocal axes of the conventional cell.", "The remaining notes are on the crystal's structure and ground state.", "In our tests on oxides and fluorides of Cu or Ag that is beyond divalent, the gap in r²SCAN was typically 45 to 65% narrower than HSE06's, which may itself be too wide."], "caution": "Some of these results are doubtful; see the notes after them.", "values": {"electron_mass_mₑ": 1.8, "electron_masses_by_direction_mₑ": {"along c": 0.69, "along a": 7.8, "along b": 8.2}, "electron_density_of_states_mass_mₑ": 4.6, "effective_density_of_conduction_states_at_300_K_per_cm3": 2.5e+20, "conduction_bottom_at": "zone-boundary point k = (0, 1, 0.5)", "distance_to_the_next_conduction_band_eV": 0.0, "hole_mass_mₑ": 3.0, "hole_masses_by_direction_mₑ": {"along c": 1.1, "along a": 18, "along b": 22}, "hole_density_of_states_mass_mₑ": 8.5, "effective_density_of_valence_states_at_300_K_per_cm3": 6.2e+20, "valence_top_at": "near k = (0.4, 0, 0)", "distance_to_the_next_valence_band_eV": 0.02}, "structure": {"cell": {"a": 4.84, "b": 11.878, "c": 5.407}, "sites": [["Rb", "4c", 0, 0.1915, 0.25], ["Cu", "4c", 0, 0.498, 0.25], ["O", "8f", 0, 0.3976, -0.0038]], "relaxed_in": "r²SCAN", "starting_structure": "a measured one from the Crystallography Open Database"}, "ground_state": {"method": "r²SCAN", "program": "dft", "energy_above_hull_meV_per_atom": 0, "magnetic_order": "none"}, "notes_on_the_results": {"notes": ["Two bands meet at the conduction bottom.", "The gap of these bands, 1.32 eV, is well under HSE06's with spin–orbit coupling, 3.02, but HSE06 can overstate the gaps of such compounds, so either may be the nearer."], "on_the_method": {"known_error": "We have no test on bands as narrow as its holes', whose masses depend strongly on the functional, and whose real carriers often hop as small polarons."}}, "run_times": {"this_property": ["r²SCAN single point with band energies, 3 runs (8 atoms, 72 k-points): from 6 s (bands at 2 k-points) to 9 s (bands at 51 k-points) on 4 vCPUs (AMD EPYC), summing to 24 s.", "r²SCAN single point with band energies, 4 runs (8 atoms, 72 k-points): from 7 s (bands at 286 k-points) to 8 s (bands at 320 k-points) on 16 vCPUs (AMD EPYC), summing to 30 s.", "BoltzTraP2, band interpolation and Boltzmann transport (8 atoms, 4 bands, 621 irreducible k-points): 24 s on 4 vCPUs (AMD EPYC).", "Together these used 11 vCPU-minutes."]}}